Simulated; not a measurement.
{"step": "MoF5* → MoF4* + F*", "covered_by": "Si*, 12 in the cell, or 8.9 a nm²", "face": "Mo₃Si(110)", "about": "Part of a network of reactions for the thermal atomic layer deposition of Mo3Si on itself. The slab was cut from the crystal at rev-vdW-DF2's lattice (a = 4.891 Å), and is 6.7 Å thick, with its lowest 44% of atoms held and Si outermost. In rev-vdW-DF2 it had the lowest surface energy of 15 endings of 5 low-index faces that aren't polar, each in its smallest cell, at chemical potentials midway between those of the film's equilibria with its two neighbouring solids. In rev-vdW-DF2's tests of this slab with Cl, CO and an adatom, a finer k-mesh than the energies' moved an energy of adsorption by up to 0.008 eV (0.5%), a wider cell (where the site was the same) by 0.005 eV (0.3%), and more held layers by 0.05 eV (3.1%), where the percentages are of those energies' mean size.", "method": "Plane-wave PAW DFT in our DFT code. rev-vdW-DF2 made the structures and vibrations, from starts that learned potentials proposed, and r²SCAN+rVV10, optB88-vdW and RPBE are single points on those structures. optB88-vdW is close kin to rev-vdW-DF2, so their agreement shows little. RPBE has no dispersion, so it binds large fragments too weakly, to the slab and to each other. A star marks what is adsorbed. Energies are electronic, with no zero-point energy unless they say so. PET-MAD ran with D3 dispersion. The slab is Mo48Si24, with its lowest 32 atoms held, in a cell of 1.35 nm² by 25 Å, with a dipole correction. Its k-mesh is 2×2 shifted for structures and 3×3 shifted for energies, which are extrapolated from a Gaussian smearing of 0.2 eV. Each energy had a search for lower electronic states. rev-vdW-DF2's also tested for a magnet, and the other methods have spin only where it found one. In a bond or a structure the slab's atoms are marked (s) and the layer's (l), and z is from the slab's highest atom under the layer alone. Atoms count as bonded within 1.22 times the sum of their covalent radii plus 0.1 Å, and hollows of different stacking aren't told apart. Wavenumbers are with the slab held still, so by the reduced mass the stretch of a bond to one of its atoms is too low, by up to about half where that atom is much the lighter. The layer is held still too, so the stretch of a heavy atom's bond to one of its light atoms can be several times too low. The layer serves as the surface. Its atoms stay near their places in the lowest arrangement found in which all touch the slab, and none of the slab's moves by over about 1.8 Å. Each energy is taken against that layer alone. Whatever the equation names is added to the whole layer. Whether such a layer would form, or last at a process's temperature, isn't tested here. Each reactant and product is at its lowest found, in a cell of its own with the whole layer.", "the_layer_alone_in_rev-vdW-DF2": {"copies_by_their_bonds": {"Si to 3 Mo and 2 Si": 6, "Si to 2 Mo and 2 Si": 4, "Si to 3 Mo and 1 Si": 2}, "contacts_of_bonding_length_between_copies": {"Si–Si": 9}}, "search": "The learned potential PET-MAD began 18 scans and 40 guesses with the bonds half made, and refined the lowest. DFT tried 3 of its lowest paths, and a lower one may exist. Moves between sites are taken to be faster than the step.", "known_errors": ["Against 15 barriers of small molecules on Ru, Rh, Ir and NiAl, derived from measurements (three are those of functionals that match molecular beams, one of them RPBE), the mean absolute error was 0.41 eV (46% of the mean size) in rev-vdW-DF2, 0.50 (55%) in r²SCAN+rVV10, 0.35 (39%) in optB88-vdW and 0.16 (18%) in RPBE. On average rev-vdW-DF2 put the 7 from the gas 0.56 eV (77%) too low, the 5 splittings on the surface 0.29 eV (31%) too low and the 3 recombinations 0.28 eV (22%) too high. In rev-vdW-DF2, 29 differences between them of over 0.2 eV (0.87 on average) were 58% off, and 86% had the right sign. So rev-vdW-DF2 missed our pass mark (0.2 eV and 25%, with differences under 50% off and 85% right in sign). RPBE met it. Trends between faces are barely tested. No measured case had a halogen, a precursor or a large ligand, or was on Mo or a silicide.", "In all 26 whole reactions that were checked against tabulated enthalpies (of metal halides, carbonyls and RuO₄), all four methods put the way from the gaseous precursor to the film too far uphill, by a mean 1.6 to 1.9 eV a molecule (47% to 57% of the mean size). Their spread doesn't show this error, and how it's shared among the steps is unknown.", "That check is of clean faces. Among spectators only two values were checked, water's binding among O on Ru and CO's barrier to burning among O on Rh (with 0.44 of a layer, against the measured 0.5), and the mean absolute error was 0.18 eV (20% of the mean size) in rev-vdW-DF2, 0.33 (37%) in r²SCAN+rVV10, 0.18 (21%) in optB88-vdW and 0.27 (30%) in RPBE. These are too few for a pass.", "A lower arrangement may exist. A fragment that is no step's reactant has seldom had such a start.", "Of 161 random states and tops on covered faces, a search twice as long from another seed found one lower by over 0.1 eV for 29 (18%), by 1.12 eV at most, and only a higher one for 25. It found one for 1 of the 2 that had none.", "In 14 random cases with no spin in the narrower cells, VASP's r²SCAN+rVV10 gave the saddles' heights over their two ends within 0.008 eV of this program's on average (1.0% of their mean size), and 0.04 eV at worst."], "outcome": "The top is a saddle that was converged on DFT's forces, with a negative curvature along its mode. DFT relaxations from its two sides gave the structures before and after it. Those could stop at 0.05 eV/Å, so either may be a shelf and no true minimum.", "top_above_the_reactants_eV": {"covered": {"rev-vdW-DF2": 0.22, "r²SCAN+rVV10": 0.33, "optB88-vdW": 0.24, "RPBE": 0.13, "range": "0.20 eV, 87% of their mean size (0.11 eV without RPBE)"}, "clean": {"rev-vdW-DF2": 0.21, "r²SCAN+rVV10": 0.23, "optB88-vdW": 0.21, "RPBE": 0.12}}, "top_above_the_free_molecule_eV": {"covered": {"rev-vdW-DF2": -1.66, "r²SCAN+rVV10": -2.08, "optB88-vdW": -1.74, "RPBE": -0.63, "range": "1.45 eV, 95% of their mean size (0.42 eV without RPBE)", "signs": "agree"}, "clean": {"rev-vdW-DF2": -2.69, "r²SCAN+rVV10": -2.9, "optB88-vdW": -2.7, "RPBE": -1.36}}, "rise_of_the_top_from_the_clean_face_eV": {"rev-vdW-DF2": 1.03, "r²SCAN+rVV10": 0.81, "optB88-vdW": 0.95, "RPBE": 0.73, "range": "0.30 eV, 34% of their mean size (0.22 eV without RPBE)", "signs": "agree"}, "rates": {"about": "By transition-state theory, at kT/h over the highest in free energy of the top and the two sides, with no tunnelling, diffusion or count of equivalent paths. Where two fragments meet, a constant is per site, and is to be multiplied by both coverages. The adsorbate's atoms vibrate harmonically on a rigid slab, with imaginary modes and those under 50 cm⁻¹ raised to that, which understates the entropy of what is loosely bound. They leave out the layer's own vibrations and the entropy of its arrangements. The products apart have no energy here, so no rise to them is counted.", "°C": [200, 300, 400], "forward": {"rev-vdW-DF2_zero_point_change_to_the_top_eV": -0.01, "rev-vdW-DF2_prefactor_over_the_top_at_300_°C_per_s": "1.8e+13", "log10_rate_constant_per_s": {"rev-vdW-DF2": [11.0, 11.4, 11.7], "r²SCAN+rVV10": [9.9, 10.5, 10.9], "optB88-vdW": [10.8, 11.2, 11.5], "RPBE": [12.0, 12.3, 12.4], "range": [2.1, 1.8, 1.5], "range_without_RPBE": [1.1, 0.9, 0.8]}}, "from_the_gas": {"about": "Of an ideal gas that is trapped at every collision, and then either leaves or takes this step, on 15 sites a nm².", "collisions_per_site_and_s_at_10_Pa": [5800.0, 5300.0, 4900.0], "log10_chance_per_collision": {"rev-vdW-DF2": [0.0, 0.0, 0.0], "r²SCAN+rVV10": [0.0, 0.0, 0.0], "optB88-vdW": [0.0, 0.0, 0.0], "RPBE": [-0.1, -0.4, -0.9], "range": [0.1, 0.4, 0.9], "range_without_RPBE": [0.0, 0.0, 0.0]}}}, "in_rev-vdW-DF2": {"apart": {"MoF5*": "Mo to 3 Si; F to 1 Si (×3)"}, "along_the_path": {"before": {"eV_against_the_top_on_the_structures_mesh": -0.17, "parting_Mo1–F5_Å": 2.3, "bonded": "Mo to 3 Si; F to 1 Si (×2)"}, "top": {"eV_against_the_top_on_the_structures_mesh": 0.0, "parting_Mo1–F5_Å": 2.97, "bonded": "Mo to 3 Si; F to 1 Si (×2)"}, "after": {"eV_against_the_top_on_the_structures_mesh": -0.18, "parting_Mo1–F5_Å": 3.46, "bonded": "Mo to 3 Si; F to 1 Si (×2)"}}, "at_the_top": {"bonds_to_the_slab_Å": {"Mo1–Si(l)": [2.58, 2.72], "Mo1–Si(s)": [2.7], "F2–Si(l)": [1.71], "F5–Si(l)": [1.61]}, "own_bonds_Å": {"Mo1–F2": 2.34, "Mo1–F3": 1.88, "Mo1–F4": 1.88, "Mo1–F6": 1.9}, "bader_charge_e": -1.63, "bader_charges_e": {"Mo1": 1.82, "F2": -0.85, "F3": -0.6, "F4": -0.57, "F5": -0.86, "F6": -0.59}, "work_function_eV": {"the_layer_alone": 4.97, "with_it": 5.65}, "moment_of_the_cell_μB": 0.87, "wavenumbers_cm-1": "74i 47 59 81 102 121 131 154 173 194 213 216 267 479 586 602 612 648", "structure_Å": "Mo1 0.00 0.00 2.58; F2 -0.59 -2.26 2.66; F3 0.49 1.80 2.76; F4 0.99 -0.76 3.98; F5 2.88 0.67 2.89; F6 -1.68 0.12 3.45; Si(s) 1.05 -0.11 0.09; Si(l) -1.80 0.19 0.74; Si(l) -0.13 -2.23 1.01; Si(l) 3.29 0.50 1.34"}}, "doubts": ["Some of these results are doubtful; see the notes after them."], "notes_on_the_results": {"doubts": ["In rev-vdW-DF2 1 of 4 starts of MoF5* on the clean face didn't stay as they were. The lowest of those became MoF4* + F*, 0.06 eV above the given state, which may be short-lived."]}, "run_times": ["a search for a fragment's layers with the learned potential PET-MAD (104 atoms): 2,033 s on 16 vCPUs (AMD EPYC).", "anneals by molecular dynamics, and relaxations with a learned potential, and not DFT (84 atoms): 94 s on one shared H100.", "relaxations with a learned potential, and not DFT (84 atoms): 1 s on one shared H100.", "rev-vdW-DF2 relaxation of a slab in our DFT code, 5 runs (84 atoms): 54 to 101 s each on 16 vCPUs (AMD EPYC, Intel Xeon).", "rev-vdW-DF2 single point on a slab in our DFT code, with a search for lower electronic states, 4 runs (84 to 90 atoms): 22 to 727 s each on 16 vCPUs (AMD EPYC, Intel Xeon).", "a search for a fragment's poses with the learned potential PET-MAD (90 atoms): 1,178 s on 16 vCPUs (AMD EPYC).", "a search for a step's saddles with the learned potential PET-MAD (90 atoms): 2,895 s on 16 vCPUs (Intel Xeon).", "rev-vdW-DF2 search for a saddle and its ends in our DFT code, with the learned potential PET-MAD choosing the steps (90 atoms): 16,487 s on 16 vCPUs (Intel Xeon).", "r²SCAN+rVV10 single point on a slab in our DFT code, with a search for lower electronic states, 2 runs (84 to 90 atoms): 233 to 710 s each on 16 vCPUs (Intel Xeon).", "optB88-vdW single point on a slab in our DFT code, with a search for lower electronic states, 2 runs (84 to 90 atoms): 70 to 380 s each on 16 vCPUs (AMD EPYC, Intel Xeon).", "RPBE single point on a slab in our DFT code, with a search for lower electronic states, 2 runs (84 to 90 atoms): 61 to 388 s each on 16 vCPUs (Intel Xeon).", "rev-vdW-DF2 force constants of an adsorbate by finite differences in our DFT code (90 atoms): 1,314 s on 16 vCPUs (Intel Xeon)."]}